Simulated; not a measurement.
{"formula": "Y6MnAs2", "space_group": "P-62m", "property": "magnetocrystalline anisotropy and orbital moments", "method": {"name": "r²SCAN with spin–orbit coupling, in the projected form, by second variation, summed by tetrahedra", "program": "dft", "known_error": "On 20 ferromagnetic metals in our tests, given their measured structures and orders, it had the measured easy direction for 16 and the anisotropy constant within a factor of two for 10, but another order can reverse its sign. r²SCAN has no unique form for spins that can tilt. On 60 random magnets with small cells, in the DFT code but with smearing, older PAW data and coarser k-meshes, the spin–orbit part in its multicollinear form, which we trust less, differed from the projected form's by a median of 21%, and had the other sign for 6. In the projected form, second variation came within 10% of self-consistent runs for 56 of the 58 of those that had both."}, "notes": ["The anisotropy is for 0 K, and includes the dipolar energy. We haven't tested the orbital moments against measurements.", "An element's sites are numbered as they come in the structure.", "The remaining notes are on the crystal's structure and ground state.", "r²SCAN+rVV10 can give a metal moments that are too large, or that the real one lacks, and can choose the wrong order."], "structure": {"cell": {"a": 7.858, "c": 4.291}, "sites": [["Y", "3f", 0.4126, 0, 0], ["Y", "3g", 0.7507, 0, 0.5], ["Mn", "1a", 0, 0, 0], ["As", "2d", "1/3", "2/3", 0.5]], "relaxed_in": "r²SCAN+rVV10", "starting_structure": "a calculated one from the Open Quantum Materials Database"}, "values": {"anisotropy_constant_MJ_per_m3": -0.17, "anisotropy_energy_meV_per_magnetic_atom": -0.25, "easy_plane_at_right_angles_to": "c", "direction_is_clear_of_the_k_point_error": true, "spin_magnetisation_T": 0.07, "orbital_moments_μB": {"spins along c": {"Y1": -0.017, "Y2": -0.008}, "spins along a": {"Y1": -0.013, "Y2": -0.01}}}, "ground_state": {"method": "r²SCAN+rVV10", "program": "dft", "energy_above_hull_meV_per_atom": 53, "magnetic_order": "ferrimagnetic"}, "notes_on_the_results": {"notes": ["Spin–orbit coupling is added to the collinear state by second variation. In r²SCAN the spin moments within atomic spheres are Y1 0.42, Y2 0.34, Mn −3.74 μB. The magnetic atoms are taken to be those of Mn.", "The spins lie in the plane at right angles to c. Along c they cost 0.247 meV per magnetic atom more, so K = −0.173 MJ/m³, to within about 0.005 from the k-points and how they are summed.", "In meV per magnetic atom, the energy along a less that along c is made of −0.261 from spin–orbit coupling in second variation with smearing, +0.002 from removing the smearing and +0.012 from the dipolar fields between the atoms (without a sample's shape). Half the change in each element's spin–orbit energy is Y −0.250, Mn −0.008, As +0.000. That splits what two elements cause together equally between them, and would add up to the first part if second order were exact.", "Orbital moments are means over a site's atoms, projected on orthogonalised (Löwdin) atomic orbitals, in second variation, and positive where parallel to the atom's spin.", "The anisotropy field 2|K|/M would be 6.0 T, but no field, magnetic hardness or energy product is given as a value where μ₀M is under 0.2 T.", "The dipolar part is summed over the spin density of the run without spin–orbit coupling. It leaves out each atom's field on itself, taking an atom to be all the points that lie nearest to it. With touching spheres as the atoms, it would be +0.006 meV per magnetic atom, in place of +0.012.", "In its projected form, r²SCAN sees the spin density only along the direction that is being tested, so a tilt of the spins away from that direction has no exchange field.", "The finest k-mesh has 1,800 points. The directions' energies are summed on it by tetrahedra, which have no smearing but converge more slowly with the k-mesh. The density, the spin and orbital moments and the elements' shares have a Gaussian smearing of 0.1 eV. The PAW data and the cutoff, of 528 eV, are the defaults of the DFT code."]}, "run_times": {"this_property": ["r²SCAN single point (9 atoms, 225 k-points, spin-polarised): 58 s on 4 vCPUs (Intel Xeon).", "NumPy and SciPy, dipolar sum over the spin density: 13 s on 4 vCPUs (Intel Xeon).", "r²SCAN single point with force-theorem magnetic anisotropy, continued from the converged state (9 atoms, 225 k-points, 1,800-point k-mesh for the non-self-consistent bands, spin-polarised): 8.1 min on 4 vCPUs (Intel Xeon).", "Together these used 37 vCPU-minutes."]}}